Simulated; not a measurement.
{"formula": "PbO", "space_group": "P4/nmm", "property": "electronic permittivity and Born charges", "method": {"name": "HSE06 perturbation theory, with the ions held, on the structure from r²SCAN+rVV10", "program": "dft", "known_error": "In our tests of HSE06 on 19 crystals without moments, the electronic permittivity was typically 2% from the measured one, and at worst 35% too low."}, "notes": ["The indices and the reflectance, at normal incidence, hold well below the gap and above the vibrations, and the polarisability is by Clausius and Mossotti's relation. A single permittivity is a mean over directions, and the single index and the reflectance follow from the mean electronic permittivity. The principal indices are listed lowest first, and the birefringence is their spread.", "Tensors have x along a and y in the plane of a and b, and a Born tensor is that of the atom at its site's listed position, with a row for each direction of the field.", "The structure's stability wasn't tested in HSE06.", "The values leave out spin–orbit coupling.", "The remaining notes are on the crystal's structure and ground state.", "The gap in r²SCAN+rVV10 is typically 20 to 30% too narrow, by our tests."], "caution": "Some of these results are doubtful; see the notes after them.", "structure": {"origin_choice": 2, "cell": {"a": 3.978, "c": 5.012}, "sites": [["Pb", "2c", 0.25, 0.25, 0.2363], ["O", "2a", 0.75, 0.25, 0]], "relaxed_in": "r²SCAN+rVV10", "starting_structure": "a measured one from the Crystallography Open Database"}, "values": {"electronic_permittivity": 5.76, "refractive_index": 2.4, "principal_refractive_indices": [2.334, 2.432, 2.432], "birefringence": 0.099, "reflectance_below_the_gap": 0.17, "electronic_polarisability_Å3_per_formula_unit": 5.81, "electronic_permittivity_tensor": [[5.92, 0, 0], [0, 5.92, 0], [0, 0, 5.45]], "born_charges_e": [{"site": "Pb", "mean": 2.95, "tensor": [[3.22, 0, 0], [0, 3.22, 0], [0, 0, 2.41]]}, {"site": "O", "mean": -2.95, "tensor": [[-3.22, 0, 0], [0, -3.22, 0], [0, 0, -2.41]]}]}, "measured": ["The measured refractive index is 2.535, for light of 671 nm polarised along c (quoted by Fleischer et al., U.S. Geological Survey Bulletin 1627, 1984).", "The measured refractive index is 2.665, for light of 671 nm polarised in the basal plane (quoted by Fleischer et al., U.S. Geological Survey Bulletin 1627, 1984).", "An index that is measured with visible or near-infrared light lies above its long-wavelength limit, and the more so the nearer the light is to the gap.", "Measured: refractive index 2.61 (litharge, average index, visible).", "Measured: size of the birefringence 0.13 (litharge, at 671 nm, ordinary minus extraordinary index, Li light)."], "ground_state": {"method": "r²SCAN+rVV10", "program": "dft", "energy_above_hull_meV_per_atom": 0, "magnetic_order": "none"}, "notes_on_the_results": {"notes": ["Where the gap without exact exchange is narrow or closed, as it is here, HSE06's electronic permittivity can be far off. In our test on PbS, as HSE06 relaxed it, it was 24% too low."]}, "run_times": {"this_property": ["HSE06 single point (4 atoms, 64 k-points): 9 s on 16 vCPUs (Intel Xeon).", "HSE06 DFPT permittivity and Born charges with their ground state (4 atoms, 64 k-points, 64-point k-mesh for the field's response in a reduced basis, 3×3×3 k-mesh for the exact exchange in that response): 3.6 min on 32 vCPUs (AMD EPYC).", "Together these used 2.0 vCPU-hours."]}}